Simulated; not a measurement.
{"formula": "Ba2FeO4", "space_group": "I4/mmm", "property": "magnetic ground state among collinear orders", "method": {"name": "r²SCAN+U (U = 2.5 eV on Fe)", "program": "dft", "known_error": "On oxides and halides with a U in our tests, it told rightly whether a magnet has a net moment or is an antiferromagnet in 158 of 184, missed measured ordered moments by 0.3 μB on average, and gave an order to 10 of 11 that really have none. Its competing phases and elements may have used any of our builds. Put on one zero, their energies agreed within 0.13 meV per atom in nine of ten, but about one magnetic run in fifty ended in another state."}, "notes": ["The moments are spins alone, and a site's is that within a sphere whose radius is about 0.4 of its atom's shortest bond.", "A label such as O1 counts that element's sites, in the structure's order.", "The polarisation is averaged over about 0.1 eV."], "caution": "Some of these results are doubtful; see the notes after them.", "values": {"magnetic_order": "ferromagnetic", "kind_of_order_is_decided_in_this_method": false, "net_moment_μB_per_formula_unit": 4.0, "magnetisation_T": 0.44, "site_moments_μB": {"Fe": 3.49, "O1": 0.06}, "spin_polarisation_at_fermi_level_percent": 100, "whole_band_gap_of_the_insulating_spin_eV": 1.48, "list_of_orders": [{"order": "parallel spins", "energy_meV_per_magnetic_atom": 0}, {"order": "spins opposed in none of the Fe–Fe pairs at 4.01 Å and all at 7.13 Å", "energy_meV_per_magnetic_atom": 1.0}, {"order": "spins opposed in 1/4 of the Fe–Fe pairs at 4.01 Å and 1/4 at 7.13 Å", "energy_meV_per_magnetic_atom": 14.3}, {"order": "spins opposed in half of the Fe–Fe pairs at 4.01 Å and half at 7.13 Å", "energy_meV_per_magnetic_atom": 101}, {"order": "spins opposed in all of the Fe–Fe pairs at 4.01 Å and half at 7.13 Å", "energy_meV_per_magnetic_atom": 145}]}, "structure": {"cell": {"a": 4.017, "c": 13.054}, "sites": [["Ba", "4e", 0, 0, 0.3578], ["Fe", "2a", 0, 0, 0], ["O", "4c", 0, 0.5, 0], ["O", "4e", 0, 0, 0.1467]], "relaxed_in": "r²SCAN+U (U = 2.5 eV on Fe)", "starting_structure": "a calculated one from the Alexandria database"}, "ground_state": {"method": "r²SCAN+U", "program": "dft", "energy_above_hull_meV_per_atom": 9}, "notes_on_the_results": {"notes": ["By their coarse meshes of k-points, the list's energies can be several meV off.", "The crystal lies 9 meV per atom above another structure of this formula, one from our own calculations in space group Cmce.", "The magnetic order is undecided, since the lowest states are too close to rank with confidence. One of them has opposed spins and no net moment, and the values are for another. The pairs that O bridges at over 140° are Fe–O–Fe at 4.02 Å (180°).", "This is the lowest state found from six collinear starts. The list's distances and energies, per Fe, are from rougher runs with fewer k-points, on the structure relaxed from parallel spins. With the two compared states relaxed and with the full k-points, the best other state lies 1.1 meV per Fe higher. The list leaves out the state without moments, which lies at +2762.", "The Fe ions lie on a symmetry axis and, by a rough count from the net moment, may have their d level partly filled, and no run started from a Jahn–Teller distortion that alternates from ion to ion. So r²SCAN+U could have missed a gap that needs such a distortion, or an order of the orbitals or charges.", "The electrons with a U may settle in several states, and this is the lowest that a search found in this cell.", "It is a half-metal, with its gap in the minority spin.", "The crystal comes out as a metal with its U, which suits insulators: a U favours moments, and an order of charges or orbitals that would open a gap can be missed."]}}